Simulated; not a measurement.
{"formula": "Ba2TiSi2O8", "space_group": "P4bm", "property": "Pockels effect", "method": {"name": "r²SCAN perturbation theory for χ⁽²⁾, the Raman tensors, the Born charges and the vibrations at Γ, in a clamped cell at 0 K and at low optical frequency", "program": "The DFT code, with our own scripts for combining those by Veithen, Gonze and Ghosez's formula", "known_error": "In our tests on ten bulk crystals with gaps over 1.5 eV in r²SCAN, a main entry was typically 16% from the measured one and 0.6 to 1.3 times it, but three or four times off against films of AlN and GaN, and other entries were rougher."}, "notes": ["r is in Voigt's notation, with x, y and z along a, b and c. Symmetry gives the entries that aren't listed, and all change sign in the inverted crystal.", "Each largest value is over all polarisations of the light and directions of the field. The field's sense, which isn't given, is the one that makes r positive, and its parts' signs follow that.", "A field E changes the refractive index n by −n³rE/2.", "The remaining notes are on the crystal's structure and ground state.", "In a wide-gap oxide of Ti, V, Nb, Ta, Mo or W, the gap in r²SCAN is typically 0 to 15% below the measured edge of absorption, by our tests."], "values": {"largest_r_pm_per_V": 4.85, "largest_n3r_pm_per_V": 27.1, "largest_n3r_over_the_permittivity_along_the_field_pm_per_V": 2.08, "of_the_largest_r": {"light_polarised": "at θ = 48° from z, at any φ", "field": "at θ = 75° from z and at the light's φ", "electrons_part_pm_per_V": 1.34, "ions_part_pm_per_V": 3.51, "clamped_permittivity_along_the_field": 15.8, "vibrations_that_give_most": [{"frequency_cm-1": 58, "part_pm_per_V": 1.67, "kinetic_energy": "61% on Ba and 28% on O"}, {"frequency_cm-1": 373, "part_pm_per_V": 0.92, "kinetic_energy": "58% on O and 38% on Ti"}]}, "of_the_largest_n3r_over_the_permittivity": {"light_polarised": "at θ = 67° from z, at any φ", "field": "at θ = 24° from z and at the light's φ", "refractive_index": 1.783, "r_pm_per_V": 3.46, "electrons_part_pm_per_V": 1.25, "ions_part_pm_per_V": 2.2, "clamped_permittivity_along_the_field": 9.45, "vibrations_that_give_most": [{"frequency_cm-1": 134, "part_pm_per_V": 0.95, "kinetic_energy": "45% on Ba, 32% on O and 18% on Ti"}, {"frequency_cm-1": 58, "part_pm_per_V": 0.51, "kinetic_energy": "61% on Ba and 28% on O"}]}, "r_pm_per_V": {"r51": 4.71, "r13": 2.81, "r33": -0.63}, "electrons_parts_pm_per_V": {"r51": 1.28, "r13": 1.23, "r33": -0.5}, "ions_parts_pm_per_V": {"r51": 3.43, "r13": 1.58, "r33": -0.12}, "refractive_indices_for_light_polarised": {"across c": 1.788, "along c": 1.758}}, "measured": ["The measured refractive index is 1.757, for light of 852 nm polarised along c, on a single crystal (Shen et al., Crystals, 2017).", "The measured refractive index is 1.758, for light of 852 nm polarised in the basal plane, on a single crystal (Shen et al., Crystals, 2017).", "An index that is measured with visible or near-infrared light lies above its long-wavelength limit, and the more so the nearer the light is to the gap.", "Measured: refractive index 1.775 (at 589 nm, in the basal plane).", "Measured: refractive index 1.7566 (single crystal, at 852.11 nm, along c, ordinary index at 852 nm).", "Measured: refractive index 1.775 (fresnoite, single crystal, at 589 nm, in the basal plane).", "Measured: refractive index 1.765 (at 589 nm, along c).", "Measured: refractive index 1.765 (fresnoite, single crystal, at 589 nm, along c)."], "structure": {"cell": {"a": 8.552, "c": 5.214}, "sites": [["Ba", "4c", 0.1731, 0.6731, 0], ["Ti", "2a", 0, 0, 0.4596], ["Si", "4c", 0.3719, 0.8719, 0.4831], ["O", "2a", 0, 0, 0.7833], ["O", "2b", 0.5, 0, 0.3673], ["O", "4c", 0.3736, 0.8736, 0.7884], ["O", "8d", 0.0772, 0.2073, 0.3518]], "relaxed_in": "r²SCAN", "starting_structure": "a measured one from the Crystallography Open Database"}, "ground_state": {"method": "r²SCAN", "program": "dft", "energy_above_hull_meV_per_atom": 0, "magnetic_order": "none"}, "notes_on_the_results": {"notes": ["The electrons' response keeps r²SCAN's own gap, which is about 4.5 eV on its k-mesh, though a mesh can miss the band edges. The cell is clamped, as above its acoustic resonances, so the part that a piezoelectric strain adds is left out.", "The product n³r is largest for about the same light and field as r."]}, "run_times": {"this_property": ["r²SCAN DFPT Raman tensors and χ⁽²⁾ with their ground state (26 atoms, 12 k-points, 36-point k-mesh for the density and further k-points of its own for the field's response): 70 s on 16 vCPUs (AMD EPYC).", "r²SCAN DFPT Γ-point phonons, permittivity and Born charges with their ground state (26 atoms, 24 k-points, further k-points of its own for the field's response): 98 s on 16 vCPUs (AMD EPYC).", "Together these used 45 vCPU-minutes."]}}